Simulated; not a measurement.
{"formula": "Sr2FeHfO6", "space_group": "C2/m", "property": "magnetic ground state among collinear orders", "method": {"name": "r²SCAN+U (U = 2.5 eV on Fe)", "program": "dft", "known_error": "On oxides and halides with a U in our tests, it told rightly whether a magnet has a net moment or is an antiferromagnet in 158 of 184, missed measured ordered moments by 0.3 μB on average, and gave an order to 10 of 11 that really have none. Its competing phases and elements may have used any of our builds. Put on one zero, their energies agreed within 0.13 meV per atom in nine of ten, but about one magnetic run in fifty ended in another state."}, "notes": ["The moments are spins alone, and a site's is that within a sphere whose radius is about 0.4 of its atom's shortest bond.", "A label such as Fe1 counts that element's sites, in the structure's order.", "The values with spin–orbit coupling rest on a further run, with no atom moved and the spins started along c. All the others leave it out."], "caution": "Some of these results are doubtful; see the notes after them.", "structure": {"cell": {"a": 9.769, "b": 5.612, "c": 9.728, "beta": 109.34}, "sites": [["Sr", "4i", 0.122, 0, 0.3776], ["Sr", "4i", 0.3752, 0, 0.1301], ["Fe", "2a", 0, 0, 0], ["Fe", "2d", 0, 0.5, 0.5], ["Hf", "4i", 0.2537, 0, 0.7529], ["O", "4i", 0.1558, 0, 0.9037], ["O", "4i", 0.3672, 0, 0.6022], ["O", "8j", 0.1019, 0.2384, 0.1336], ["O", "8j", 0.117, 0.2529, 0.6325]], "relaxed_in": "r²SCAN+U (U = 2.5 eV on Fe)", "starting_structure": "a calculated one from the Materials Project"}, "values": {"magnetic_order": "antiferromagnetic", "kind_of_order_is_decided_in_this_method": true, "net_moment_μB_per_formula_unit": 0.0, "site_moments_μB": {"Fe1": [3.46, -3.46], "Fe2": [3.48, -3.48], "O1": [0.06, -0.06], "O4": [0.05, -0.05]}, "with_spin_orbit": {"sizes_of_spin_moments_μB": {"Fe": 3.47}}, "without_it_on_the_same_k_points": {"sizes_of_spin_moments_μB": {"Fe": 3.47}}, "list_of_orders": [{"order": "the ground state's order (spins opposed in none of the Fe1–Fe1 pairs at 5.61 Å, all of the Fe1–Fe2 pairs at 5.62 Å, all of the Fe1–Fe1 pairs at 5.63 Å and none of the Fe1–Fe2 pairs at 5.64 Å)", "energy_meV_per_magnetic_atom": -9.5}, {"order": "spins opposed in all of the Fe1–Fe1 pairs at 5.61 Å, half of the Fe1–Fe2 pairs at 5.62 Å, half of the Fe1–Fe1 pairs at 5.63 Å and all of the Fe1–Fe2 pairs at 5.64 Å", "energy_meV_per_magnetic_atom": -9.2}, {"order": "parallel spins", "energy_meV_per_magnetic_atom": 0}]}, "ground_state": {"method": "r²SCAN+U", "program": "dft", "energy_above_hull_meV_per_atom": 49}, "notes_on_the_results": {"notes": ["By their coarse meshes of k-points, the list's energies can be several meV off.", "Spins are opposed in all of the Fe1–Fe2 pairs at 5.62 Å and in all of the Fe1–Fe1 pairs at 5.63 Å. The spins form alternating (1 0 −1) layers, 4.0 Å apart.", "This is the lowest state found from ten collinear starts. The list's distances and energies, per Fe, are from rougher runs with fewer k-points, on the structure relaxed from parallel spins. With the two compared states relaxed and with the full k-points, this state lies 9.4 meV per Fe below parallel spins. The list leaves out further states, from +27 up.", "The electrons with a U may settle in several states, and this is the lowest that a search found in this cell.", "The crystal comes out as a metal with its U, which suits insulators: a U favours moments, and an order of charges or orbitals that would open a gap can be missed."]}}